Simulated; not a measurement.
{"formula": "CeOs4P12", "space_group": "Im-3", "property": "relaxed structure and ground state", "method": {"name": "SCAN", "program": "VASP 6.6.1", "in_general": "The crystal is relaxed with density functional theory in VASP, a plane-wave PAW code, using SCAN, a meta-GGA functional, with spin. DFT starts from a learned potential's guess (PET-MAD or PET-OMat) where that lies near the starting structure, and from the starting structure too where the guess goes far. A few collinear magnetic orders are tried wherever a moment survives, and the relaxation keeps the starting symmetry unless such an order lowers it. All this is at 0 K, for perfectly ordered crystals, without zero-point energy, spin–orbit coupling, a Hubbard U or long-range dispersion forces. VASP gives the energies, forces and stresses, and our own optimiser moves the atoms and the cell, with the stress corrected for the finite cutoff."}, "notes": ["Ce's 4f electrons are in the valence. Functionals often place such levels poorly, and we haven't tested SCAN on them."], "structure": {"cell": {"a": 8.046}, "sites": [["Ce", "2a", 0, 0, 0], ["Os", "8c", 0.25, 0.25, 0.25], ["P", "24g", 0, 0.1433, 0.3558]], "relaxed_in": "SCAN", "starting_structure": "a calculated one from the Materials Project", "before_relaxation": {"space_group": "Im-3", "cell": {"a": 8.084}, "sites": [["Ce", "2a", 0, 0, 0], ["Os", "8c", 0.25, 0.25, 0.25], ["P", "24g", 0, 0.143, 0.3555]]}}, "values": {"volume_Å3_per_atom": 15.32, "density_g_per_cm3": 8.11, "formation_energy_eV_per_atom": -0.691, "band_gap_eV": 0.38, "least_direct_gap_eV": 0.38, "magnetic_order": "none"}, "notes_on_the_results": {"notes": ["Relaxed CeOs₄P₁₂: space group Im-3, 17 atoms in the primitive cell, 15.32 Å³ per atom, 8.11 g/cm³", "Neighbours: Ce has 12 P at 3.09 Å and 8 Os at 3.48 Å. Os has 6 P at 2.35 Å and 2 Ce at 3.48 Å [OsP₆ octahedron, angles 83 to 97°]. P has 2 P at 2.31 and 2.32 Å, 2 Os at 2.35 Å and 1 Ce at 3.09 Å.", "Formation energy: −0.691 eV per atom, from fcc Ce (space group Fm-3m), hcp Os (space group P6_3/mmc) and black P (space group Cmce; measured enthalpies usually start from red P or else from white P, which lies higher).", "Magnetism: no moments survive from a start with parallel spins. The first, coarse run had moments, which died in the relaxation.", "Band gap (SCAN): 0.38 eV, direct, at Γ."]}, "run_times": {"this_calculation": ["VASP, SCAN single point, 3 runs (17 atoms): from 4.1 min (3×3×3 k-mesh, spin-polarised, light settings) to 34 min (128 k-points) on 4 vCPUs (AMD EPYC), summing to 48 min.", "The learned potential PET-OMat, finite-difference Hessian to precondition DFT's relaxation, 4 runs (17 atoms): 5 to 12 s each on 4 vCPUs, summing to 40 s.", "VASP, SCAN relaxation, 4 runs (17 atoms, spin-polarised): from 7.3 min to 23 min (both of those: 5×5×5 k-mesh, 3 steps) on 16 vCPUs, summing to 56 min.", "VASP, SCAN single point with band energies (17 atoms, 5×5×5 k-mesh, bands at 37 k-points): 15 min on 16 vCPUs (AMD EPYC).", "Together these used 22 vCPU-hours."]}}